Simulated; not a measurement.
{"formula": "Ti9C4O2", "space_group": "P-3c1", "property": "electric field gradients and quadrupole couplings", "method": {"name": "r²SCAN", "program": "dft", "known_error": "In our tests on 74 crystals, none a known magnet or with a U, 83 quadrupole couplings lay typically 10% from the measured ones, but small ones can be far off, and in four salts with nearly degenerate d orbitals Fe's Mössbauer splittings were mostly 1.6 to 3 times too large."}, "notes": ["The gradients are for atoms at rest. Vzz is the tensor's principal value of largest size. A coupling is the size of eQVzz/h, for the isotope's tabulated quadrupole moment Q (Stone, IAEA, INDC(NDS)-0833, 2021). A site's number counts its element's sites in the structure's order.", "The gradients are those of the magnetic state, whose order, uneven filling of the orbitals or slight distortion can give a site a gradient or an asymmetry that the structure's symmetry forbids. Where it makes a site's atoms differ, the largest is given. An NQR line leaves out the hyperfine field of that order, which would split it."], "caution": "Some of these results are doubtful; see the notes after them.", "structure": {"cell": {"a": 5.249, "c": 14.631}, "sites": [["Ti", "6f", 0.3246, 0, 0.25], ["Ti", "12g", 0.0118, 0.3434, 0.5821], ["C", "4d", "1/3", "2/3", 0.1746], ["C", "4d", "1/3", "2/3", 0.4928], ["O", "4c", 0, 0, 0.1623]], "relaxed_in": "r²SCAN", "starting_structure": "a calculated one from the Alexandria database"}, "values": {"sites": {"Ti1": {"Vzz_1e21_V_per_m2": -6.36, "asymmetry": 0.57, "Vzz_axis": "at 26° to its shortest bond (to C)", "isotope": "49Ti", "quadrupole_coupling_size_MHz": 38.0, "highest_NQR_line_MHz": 7.87}, "Ti2": {"Vzz_1e21_V_per_m2": -4.41, "asymmetry": 0.82, "Vzz_axis": "at 18° to its shortest bond (to C)", "isotope": "49Ti", "quadrupole_coupling_size_MHz": 26.3, "highest_NQR_line_MHz": 5.24}, "C1": {"Vzz_1e21_V_per_m2": 0.24, "asymmetry": 0.0}, "C2": {"Vzz_1e21_V_per_m2": 0.29, "asymmetry": 0.0}, "O": {"Vzz_1e21_V_per_m2": -0.64, "asymmetry": 0.0, "isotope": "17O", "quadrupole_coupling_size_MHz": 0.398, "highest_NQR_line_MHz": 0.119}}}, "ground_state": {"method": "r²SCAN", "program": "dft", "energy_above_hull_meV_per_atom": 91, "magnetic_order": "ferromagnetic", "kind_of_order_is_decided_in_this_method": false}, "notes_on_the_results": {"notes": ["At C1, C2 and O, a coarser mesh of k-points may change the gradient by up to a quarter, or by 0.04 × 10²¹ V/m² where it is small.", "Where the asymmetry is near 1, Vzz's sign and axis say little.", "The remaining notes are on the crystal's structure and ground state.", "The magnetic order is undecided, since the lowest states are too close to rank with confidence. DFT often gives a metal weak moments that the real one lacks, so this one's may not be real."]}, "run_times": {"this_property": ["r²SCAN single point with electric field gradients, 2 runs (30 atoms, spin-polarised): 73 s (192 k-points) and 78 s (400 k-points) on 16 vCPUs (AMD EPYC)."]}}